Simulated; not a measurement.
{"formula": "C30H36S4", "space_group": "P-1", "property": "band gap", "method": {"name": "HSE06, without phonons or spin–orbit coupling, but for the values that name the coupling", "program": "dft", "known_error": ""}, "notes": ["Coordinates of k are in the reciprocal axes of the conventional cell."], "structure": {"cell": {"a": 8.942, "b": 8.96, "c": 9.298, "alpha": 81.76, "beta": 72.51, "gamma": 64.97}, "sites": [["C", "2i", 0.0045, 0.0223, 0.261], ["C", "2i", 0.0186, 0.1258, 0.7663], ["C", "2i", 0.0331, 0.7083, 0.7151], ["C", "2i", 0.0937, 0.8135, 0.7561], ["C", "2i", 0.1133, 0.21, 0.334], ["C", "2i", 0.1594, 0.0859, 0.8434], ["C", "2i", 0.176, 0.4549, 0.3421], ["C", "2i", 0.1906, 0.2365, 0.8587], ["C", "2i", 0.2116, 0.2842, 0.3726], ["C", "2i", 0.2857, 0.5038, 0.3767], ["C", "2i", 0.3389, 0.1916, 0.9274], ["C", "2i", 0.3522, 0.2056, 0.4335], ["C", "2i", 0.3849, 0.3343, 0.938], ["C", "2i", 0.4234, 0.0384, 0.4835], ["C", "2i", 0.4678, 0.7213, 0.9894], ["H", "2i", 0.0476, 0.1889, 0.6579], ["H", "2i", 0.0951, 0.5754, 0.7219], ["H", "2i", 0.1027, 0.7858, 0.1658], ["H", "2i", 0.074, 0.3289, 0.9281], ["H", "2i", 0.0733, 0.537, 0.294], ["H", "2i", 0.1267, 0.0311, 0.9551], ["H", "2i", 0.2063, 0.7695, 0.7977], ["H", "2i", 0.2191, 0.2931, 0.7467], ["H", "2i", 0.2789, -0.0067, 0.7789], ["H", "2i", 0.2864, 0.6252, 0.3649], ["H", "2i", 0.2722, 0.4337, 1.0034], ["H", "2i", 0.3089, 0.1377, 0.0403], ["H", "2i", 0.3442, 0.9697, 0.4994], ["H", "2i", 0.3584, 0.8258, 0.0497], ["H", "2i", 0.4192, 0.3862, 0.8246], ["H", "2i", 0.4523, 0.0942, 0.8604], ["H", "2i", 0.4251, 0.624, 0.9885], ["H", "2i", 0.4945, 0.2376, 0.1271], ["S", "2i", 0.173, 0.999, 0.328], ["S", "2i", 0.4362, 0.3444, 0.4483]], "relaxed_in": "r²SCAN+rVV10", "starting_structure": "a measured one from the Crystallography Open Database"}, "values": {"band_gap_eV": 2.19, "gap_type": "indirect", "valence_top_at": "zone-boundary point k = (0.5, 0.5, 0.5)", "conduction_bottom_at": "zone-boundary point k = (0.5, 0, 0.5)", "least_direct_gap_eV": 2.22, "least_direct_gap_at": "zone-boundary point k = (0.5, 0.5, 0.5)", "band_gap_with_spin_orbit_eV": 2.19}, "ground_state": {"method": "r²SCAN+rVV10", "program": "dft", "energy_above_hull_meV_per_atom": 114, "band_gap_eV": 1.66, "magnetic_order": "none"}, "notes_on_the_results": {"notes": ["Spin–orbit coupling doesn't change the gap in r²SCAN on this structure, and so is taken not to change HSE06's.", "The remaining notes are on the crystal's structure and ground state.", "Its volume ends 6% smaller than in the measured structure from which it began. The calculation leaves out thermal and zero-point expansion."]}, "run_times": {"this_property": ["HSE06 single point with band energies (70 atoms, 18 k-points, bands at 8 k-points): 41 s on 32 vCPUs (Intel Xeon).", "r²SCAN single point, 2 runs (70 atoms): 16 s (3×3×3 k-mesh) and 30 s (80 k-points) on 16 vCPUs (Intel Xeon).", "r²SCAN single point with band energies, 3 runs (70 atoms, 3×3×3 k-mesh): from 11 s (bands at 30 k-points) to 46 s (bands at 98 k-points) on 16 vCPUs, summing to 88 s.", "r²SCAN+SOC single point with band energies (70 atoms, 3×3×3 k-mesh, with a search for the band edges over many further k-points): 26 s on 16 vCPUs (AMD EPYC).", "Together these used 65 vCPU-minutes.", "Of these, the runs added for a study of the band edges with spin–orbit coupling (methods run: r²SCAN, r²SCAN+SOC) used 43 vCPU-minutes.", "A calculation may also rest on runs that weren't added for it."]}}